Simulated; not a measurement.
{"formula": "Nb2AuAl3", "space_group": "P6_3/mmc", "property": "Mössbauer parameters", "of": {"nucleus": "197Au"}, "method": {"name": "r²SCAN", "program": "dft", "known_error": "Those of linear gold(I) were 11 to 38% too small, and those of square-planar gold(III) up to 1.9 mm/s off, most of all where the measured one is near zero."}, "notes": ["Spin–orbit coupling is left out, which can move the gradients at and beside Au. In our tests it moved some heavy elements' by next to nothing, and Bi's in Bi₂Se₃ by over half.", "The line was fitted to shifts from −1.47 to +2.45 mm/s, so one outside that range may be further off."], "structure": {"cell": {"a": 5.213, "c": 8.15}, "sites": [["Nb", "4f", "1/3", "2/3", 0.0732], ["Au", "2a", 0, 0, 0], ["Al", "6h", 0.8276, 0.6552, 0.25]], "relaxed_in": "r²SCAN", "starting_structure": "a calculated one from the Open Quantum Materials Database"}, "values": {"sites": {"Au": {"isomer_shift_mm_per_s": null, "quadrupole_splitting_mm_per_s": 0.45, "Vzz_1e21_V_per_m2": 4.21, "asymmetry": 0, "Vzz_axis": "along c"}}}, "ground_state": {"method": "r²SCAN", "program": "dft", "energy_above_hull_meV_per_atom": 0, "magnetic_order": "none"}, "notes_on_the_results": {"notes": ["The parameters are for atoms at rest. Velocities are for the γ ray of 77.3 keV. The splitting has the sign of eQVzz, for the ground level's tabulated quadrupole moment Q of +547 mb (Stone, IAEA, INDC(NDS)-0833, 2021).", "At Au the isomer shift comes out as +4.01 mm/s.", "At Au, a coarser mesh of k-points changes the quadrupole splitting by 0.03 mm/s.", "By Löwdin's projections in the DFT code, Au's d orbitals hold 9.49 electrons, and dxy + dx²−y² − (dxz + dyz)/2 − dz² is +0.03, with z along the axis of Vzz. These counts move charge from anions to cations, so they compare only between sites with like neighbours, and to about 0.03 electron. A positive imbalance makes Vzz more positive, but uneven p orbitals, which aren't counted, often outweigh it.", "The isomer shift is against a source in Pt, from the density at the nucleus by a straight line that is fitted to the measured shifts of 12 sites. It misses those by nearly a fifth of their range, so the shift isn't given as a value."]}, "run_times": {"this_property": ["r²SCAN single point with electric field gradients (12 atoms, 1,152 k-points): 25 s on 4 vCPUs (Intel Xeon).", "r²SCAN single point with electric field gradients on a coarser k-mesh as a check (12 atoms, 600 k-points): 10 s on 4 vCPUs (Intel Xeon).", "r²SCAN single point (12 atoms, 600 k-points): 13 s on 4 vCPUs (AMD EPYC).", "Together these used 3.2 vCPU-minutes."]}}